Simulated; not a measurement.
{"formula": "ZnF2", "space_group": "P4_2/mnm", "property": "the optical frequencies, with the atoms that move in each", "method": {"name": "lattice dynamics at Γ, starting from the crystal as relaxed in r²SCAN+D3", "program": "our DFT code", "run_in": "r²SCAN+D3", "as_run": ["Our DFT code calculated the vibrations at Γ by perturbation theory in r²SCAN+D3, for the relaxed crystal."], "in_general": "The harmonic frequencies at the zone centre of the primitive cell are calculated in the ground state's own method and magnetic order, for a metal or an insulator. They leave out the longitudinal shift, anharmonicity and the rest of the zone, so they can't show that a crystal is stable. Against 15 or more crystals' measurements, r²SCAN's and HSE06's highest frequency was typically 2 or 3% off, more if soft. Our DFT code gives the force constants, or VASP the forces on displaced atoms, from which our own scripts take them. The scripts impose the crystal's symmetry and the acoustic sum rule, and find the modes."}, "notes": ["Our DFT code calculated the vibrations at Γ by perturbation theory in r²SCAN+D3, for the relaxed crystal."], "structure": {"cell": {"a": 4.689, "c": 3.122}, "sites": [["Zn", "2a", 0, 0, 0], ["F", "4f", 0.303, 0.303, 0]], "relaxed_in": "r²SCAN+D3", "starting_structure": "a measured one from the Crystallography Open Database"}, "values": {"lowest_optical_vibration_at_Γ_in_cm⁻¹": 51, "highest_vibration_at_Γ_without_the_longitudinal_shift_in_cm⁻¹": 528}, "notes_on_the_results": {"notes": ["Optical vibrations at Γ in cm⁻¹, each with the element that has the largest share of its kinetic energy: 51 (100% F), 119 (83% Zn), 167 (×2, 73% F), 249 (×2, 98% Zn), 252 (×2, 100% F), 252 (100% F), 301 (63% F), 350 (100% F), 365 (83% F), 397 (×2, 88% F), 528 (100% F). In a polar crystal these are the transverse frequencies.", "Each element's frequency in cm⁻¹, if one of its atoms moved in every primitive cell, all in step, with the other atoms held, as a root mean square over sites and directions: Zn 201 and F 301. That leaves out the forces between an atom and its own copies, the nearest 3.1 Å away, so an atom that moved alone could be far faster. The root mean square of all the frequencies at Γ, with the three acoustic ones as zero, is 271 cm⁻¹."]}, "run_times": {"this_calculation": ["Our DFT code, r²SCAN+D3 DFPT Γ-point phonons with their ground state (6 atoms, 128 k-points): 67 s on 4 vCPUs (Intel Xeon)."]}}